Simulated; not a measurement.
{"formula": "BaWO4", "space_group": "I4_1/a", "property": "point defect", "of": {"defect": "C on O's site"}, "method": {"name": "r²SCAN supercell at one k-point, searched from several starting structures in PBEsol, corrected for its size, and set against HSE06's band edges", "program": "VASP 6.6.1, with our DFT code for the band edges and the permittivity, and pydefect 0.10.1 for the correction", "known_error": "Twenty-four acceptors' levels were 0.26 eV from measured ones on average, and mostly too deep; formation energies were 0.5 eV off for Schottky and Frenkel pairs, nearly all in halides, and a like calculation of neutral oxygen vacancies was 0.8 eV off."}, "notes": ["Charges from +4 to −2 were calculated, in a supercell of 60 atoms whose images lie 10.9 Å apart. There, at one mean-value k-point, away from Γ, VASP relaxed 22 defect structures with PBEsol, and then, with r²SCAN, the best at each charge that the defect held. A relaxation stops, often at its first step in the second functional, once it is predicted to gain under 4 meV more in the first or 8 meV in the second, and that gain is counted. One that runs out of steps may have up to 50 meV left. The size correction (after Kumagai and Oba) uses a static permittivity of 7.6 to 9.2 by axis.", "The band edges are HSE06's, by our DFT code, 6.3 eV apart. Aligned by the mean electrostatic potential, HSE06's valence-band top lies 0.71 eV below r²SCAN's, and its conduction-band bottom 0.42 eV above r²SCAN's, whose gap is 5.19 eV with the supercell's settings. These values leave out spin–orbit coupling, which narrows the ground state's gap by 0.05 eV. Unless it is said below, a deep level stays put while those edges move, so its depth changes by that edge's shift.", "The remaining notes are on the crystal's structure and ground state.", "In a wide-gap oxide of Ti, V, Nb, Ta, Mo or W, the gap in r²SCAN is typically 0 to 15% below the measured edge of absorption, by our tests."], "caution": "Some of these results are doubtful; see the notes after them.", "structure": {"origin_choice": 2, "cell": {"a": 5.643, "c": 12.684}, "sites": [["Ba", "4a", 0, 0.25, 0.125], ["W", "4b", 0, 0.25, 0.625], ["O", "16f", 0.125, 0.0196, 0.7036]], "relaxed_in": "r²SCAN", "starting_structure": "a calculated one from the Materials Project"}, "values": {"stable_charges": null, "transition_levels": null, "formation_energy_with_fermi_level_at_valence_band_top_eV": null, "formation_energy_with_fermi_level_in_mid_gap_eV": null}, "ground_state": {"method": "r²SCAN", "program": "our DFT code", "energy_above_hull_meV_per_atom": 0, "magnetic_order": "none"}, "notes_on_the_results": {"notes": ["The defect's levels aren't settled, since at a charge of +4 the whole cell rearranged. Started from the same rearrangement, the perfect supercell gains nothing that matters in PBEsol, so the rearrangement is the defect's own, and reaches too far for this cell.", "The study goes on without counting those runs of the defect, so none of the numbers below is settled. As the Fermi level rises through the gap, the defect's charge goes from +4 to +3, then +2, then +1, then 0, then −1, then −2. (+4/+3) lies 2.27 eV above the valence-band top and 4.05 eV below the conduction-band bottom. (+3/+2) lies 2.34 eV above the valence-band top and 3.97 eV below the conduction-band bottom. (+2/+1) lies 2.71 eV above the valence-band top and 3.61 eV below the conduction-band bottom. (+1/0) lies 3.24 eV above the valence-band top and 3.08 eV below the conduction-band bottom. (0/−1) lies 4.03 eV above the valence-band top and 2.29 eV below the conduction-band bottom. (−1/−2) lies 4.42 eV above the valence-band top and 1.90 eV below the conduction-band bottom.", "At a charge of −2, it has 2 W at 1.87 to 2.22 Å, where O had 1 W at 1.78 Å, and lies 0.7 Å off the site. At a charge of −1, with one unpaired electron and 50% of the atoms' spin on one C, it has 1 W at 1.91 Å, where O had 1 W at 1.78 Å, and lies 0.7 Å off the site. At a charge of 0, it has 1 O at 1.53 Å and 1 W at 1.95 Å, where O had 1 W at 1.78 Å, and lies 1.3 Å off the site. At a charge of +1, with one unpaired electron and 61% of the atoms' spin on one C and one O, it has 1 O at 1.40 Å, where O had 1 W at 1.78 Å (of which 1 W is now 2.05 Å away), and lies 1.4 Å off the site. At a charge of +2, it has 1 O at 1.29 Å, where O had 1 W at 1.78 Å (of which 1 W is now 2.08 Å away), and lies 1.5 Å off the site, and one W atom has moved 0.9 Å away from the defect's site.", "Formation energy, not settled: 4.56 eV with the Fermi level in mid-gap (−5.92 eV at the valence-band top and 0.46 eV at the conduction-band bottom), under the conditions of growth that favour the defect most, with chemical potentials, counted from the elements at 0 K, of 0.00 eV for C and −3.51 eV for O, in equilibrium with elemental C, solid Ba₃W₂O₉ from the Materials Project and solid WC from the Materials Project. Where the energy is below zero, the defect would form until it had moved the Fermi level.", "At a charge of 0 the defect can capture a hole from the valence-band top, which frees 3.24 eV. Its luminescence isn't settled, since its levels aren't, so these numbers are only for information. The atoms then move, by 3.4 amu^½ Å in mass-weighted distance, and give 0.91 eV to phonons, so the emission peaks at 2.33 eV. Of that relaxation, 0.35 eV is the correction for the cell's size, mostly for the ions' polarisation beyond it. The motion and its forces are only those within the cell. By the forces that set off that motion, the phonons' mean energy is 72 meV, and so the Huang–Rhys factor is 13. That makes the band 0.60 eV wide at half its height in the cold, and 0.64 eV at 300 K. The two states' parabolas cross 1.5 eV up, which is the classical barrier to capture without light. Any error in HSE06's gap passes into these energies.", "At a charge of +4, +3 and +2 at least one starting structure didn't settle, or rearranged the whole cell, and is left out.", "These further numbers aren't settled. Another state at a charge of +4 isn't counted, since the whole cell rearranged. If it is counted, then by r²SCAN's own states, at +4, +3, +2, +1, 0, −1 and −2, (+4/+2) lies 2.44 eV above the valence-band top.", "No charge more positive than +4 was calculated, though it may reach one, so a level may be missing, and the formation energy too high. Only the nearest neighbours are listed, so longer bonds may be left out."]}, "run_times": {"this_property": ["Our DFT code, r²SCAN single point (12 atoms, 4×4×4 k-mesh): 6 s on 4 vCPUs (AMD EPYC).", "Our DFT code, HSE06 single point with band energies (12 atoms, 32 k-points, bands at 3 k-points): 44 s on 16 vCPUs (AMD EPYC).", "Our DFT code, r²SCAN single point with band energies (12 atoms, 5×5×5 k-mesh, bands at 4 k-points): 7 s on 4 vCPUs (AMD EPYC).", "Our DFT code, r²SCAN DFPT Γ-point phonons, permittivity and Born charges with their ground state (12 atoms, 4×4×4 k-mesh, further k-points of its own for the field's response): 21 s on 16 vCPUs (AMD EPYC).", "pydefect, finite-size charge corrections, 29 runs: 2 to 3 s each on 4 vCPUs (AMD EPYC), summing to 81 s.", "Its runs, timed or not, include those on the perfect crystal, and any on an element, but not those behind its hull of competing phases."]}}